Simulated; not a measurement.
{"formula": "TaNbS4", "space_group": "P-6m2", "property": "optical response and colour of a metal", "method": {"name": "r²SCAN+rVV10", "program": "dft", "known_error": "In our tests on 21 metals, its reflectance near 633 nm missed the measured one by 4 percentage points in the median, but by 19 to 28 in copper, TiN and AuAl₂, and in an earlier test by 38 in VN."}, "notes": ["The spectrum is that of independent particles, without local fields or spin–orbit coupling. The free electrons' damping isn't calculated, but taken as 0.1 eV. The transitions between bands are smeared by 0.1 eV, and their lifetimes, which would smooth peaks and dips, are left out.", "A reflectance is a flat surface's at normal incidence, and the colour is that of its mirror reflection in daylight. They and ε are means over polarisations. The film is free-standing and has that mean ε, and the sunlight is AM1.5G. The sphere is far smaller than the wavelength, and a value for a range is a mean over photon energy. The dip is the lowest clear local minimum from 390 to 750 nm, and its place is only rough.", "These are the figures of the magnetic order that is given, and can change much with that order. The plasma energy and colour can be far off if the moments are false. Local fields would change ε most for light polarised perpendicular to its layers.", "The lowest plasmon is taken as the first energy at which ε₁ rises through zero with an ε₂ under 2, or under 5 if that zero is sharp. The strongest peak of energy loss can lie far higher.", "The remaining notes are on the crystal's structure and ground state.", "r²SCAN+rVV10 can give a metal moments that are too large, or that the real one lacks, and can choose the wrong order."], "caution": "The crystal's structure or ground state is in some doubt; see the notes after the results.", "values": {"unscreened_plasma_energy_of_free_electrons_eV": 1.97, "least_unscreened_plasma_energy_over_polarisations_eV": 1.07, "polarisation_of_plasmon_and_onset": "across c", "lowest_plasmon_eV": 0.7, "interband_onset_eV": null, "width_of_clear_window_above_plasmon_eV": 0.79, "reflectance_percent": {"450 nm": 32, "550 nm": 28, "633 nm": 28, "650 nm": 28}, "permittivity_at_633_nm": {"ε1": 9.4, "ε2": 4.5}, "dip_in_reflectance": {"wavelength_nm": 610, "reflectance_percent": 27}, "interband_ε2": {"0.5 eV": 0.85, "0.75 eV": 2.2, "1 eV": 0.57, "1.25 eV": 0.76, "1.5 eV": 3.4, "2 eV": 4.3, "3 eV": 7.4, "5 eV": 10}, "colour_CIELAB": {"L*": 60, "a*": 1, "b*": -5, "C*": 5}, "sunlight_absorbed_by_an_opaque_piece_percent": 71, "daylight_through_a_10_nm_film_percent": 56, "width_of_hyperbolic_range_eV": 0.2, "absorption_of_a_small_sphere_in_water_um2_per_um3": {"400 to 700 nm": 5.6, "700 to 1350 nm": 2.2}, "mean_interband_ε2_from_800_to_2500_nm": 1.6}, "structure": {"cell": {"a": 3.335, "c": 12.322}, "sites": [["Ta", "1a", 0, 0, 0], ["Nb", "1d", "1/3", "2/3", 0.5], ["S", "2g", 0, 0, 0.3733], ["S", "2h", "1/3", "2/3", 0.126]], "relaxed_in": "r²SCAN+rVV10", "starting_structure": "a calculated one from the Open Quantum Materials Database"}, "ground_state": {"method": "r²SCAN+rVV10", "program": "dft", "energy_above_hull_meV_per_atom": 7, "magnetic_order": "ferromagnetic", "kind_of_order_is_decided_in_this_method": false}, "notes_on_the_results": {"notes": ["The free electrons' plasma energy is 1.97 eV (2.3 across c and 1.1 along c). The plasmon is given for light polarised across c, where the crystal conducts best. With the transitions between bands, the lowest plasmon lies at 0.70 eV, where that polarisation's ε₁ rises through zero and ε₂, with the free electrons' part, is 1.5. By axis, the lowest plasmons are: 0.70 eV across c and 0.39 eV along c.", "Up to 8 eV, the mean ε₂ of the transitions between bands has local peaks of 8.6 at 3.2 eV, 8.2 at 3.8 eV, 11 at 5.4 eV and 12 at 6.2 eV. For light polarised across c, the ε₂ of the transitions between bands is already over 1 at 0.3 eV, the lowest energy that is looked at, so no onset is given. But it falls under 1 higher up. Counting only energies below 5 eV, it stays there longest from 0.47 eV, and that stretch ends at 1.49 eV. It stays under 1 from the plasmon up to 1.49 eV, which is a clear window of 0.79 eV.", "At 633 nm, by axis, ε is 12 + 5.4i across c and 4.5 + 2.7i along c. Depending on the polarisation, it reflects 33% across c and 17% along c, a contrast of 16 points.", "Between 0.5 and 5 eV, a small sphere of it in water absorbs with its most prominent peak at 0.63 eV, where its cross-section for each volume is 21 μm² per μm³ and ε is −3.0 + 2.1i for the polarisation that absorbs most. The sphere's plasmon needs ε₁ near −3.5 and a small ε₂.", "From 0.42 eV to 0.62 eV the crystal is hyperbolic: ε₁ is negative for one polarisation and positive for another, and in both larger in size than ε₂. The loss matters least at 0.48 eV, where ε is −14 + 5.1i across c and 6.9 + 2.1i along c. Its lower end is set by the positive ε₁, and just beyond it ε is 1.6 + 2.2i along c. Its upper end is set by the positive ε₁, and just beyond it ε is 8.7 + 9.2i along c.", "The remaining notes are on the crystal's structure and ground state.", "The crystal lies 7 meV per atom above another structure of this formula, one from our own calculations in space group Pm.", "The magnetic order is undecided, since the lowest states are too close to rank with confidence."]}, "run_times": {"this_property": ["r²SCAN+rVV10 single point with independent-particle optics (6 atoms, 900 k-points, 71 bands, k·p interpolation between the k-points, spin-polarised): 97 s on 4 vCPUs (Intel Xeon)."]}}